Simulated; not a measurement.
{"formula": "MnRhGa2", "space_group": "P4/mmm", "property": "relaxed structure and formation energy", "method": {"name": "r²SCAN", "program": "dft", "known_error": "On magnetic metals in our tests, it missed measured formation enthalpies by 0.08 eV per atom and volumes by 2% on average. Its competing phases and elements may have used any of our builds. Put on one zero, their energies agreed within 0.13 meV per atom in nine of ten, but about one magnetic run in fifty ended in another state."}, "notes": ["A learned potential took the relaxation's first steps, and DFT finished it. No distortion of lower symmetry was looked for, except any that an order of spins or orbitals brings, so the crystal may be unstable against one.", "The hull is built from a list of measured and predicted phases of these elements, in the same method. Most of those were relaxed by a learned potential and then loosely by DFT, which in a few left the potential's cell as it was.", "In our tests the cohesive energies of 22 transition metals missed by 0.4 eV per atom on average, and a compound carries its elements' errors in proportion.", "The states at the Fermi level are averaged over about 0.1 eV.", "The formation energy is relative to antiferromagnetic δ-Mn (lower in r²SCAN than its usual form), fcc Rh and α-Ga.", "Our list of phases has no other structure of this formula, so none was compared.", "r²SCAN can give a metal moments that are too large, or that the real one lacks, and can choose the wrong order."], "caution": "Some of these results are doubtful; see the notes after them.", "values": {"formation_energy_eV_per_atom": -0.421, "energy_above_hull_meV_per_atom": 73, "cohesive_energy_eV_per_atom": 4.01, "band_gap_eV": 0.0, "states_at_fermi_level_per_eV_per_atom": 0.45, "unenhanced_sommerfeld_coefficient_mJ_per_K2_per_mol_of_atoms": 1.06, "density_g_per_cm3": 8.85, "volume_Å3_per_atom": 13.95, "magnetic_order": "antiferromagnetic", "kind_of_order_is_decided_in_this_method": true, "net_moment_μB_per_formula_unit": 0.0, "dimensions_of_bonding": 3, "is_polar": false, "nearest_neighbours_Å": {"Mn–Ga": 2.68, "Rh–Ga": 2.68}, "neighbours": {"Mn": "8 Ga at 2.68 Å and 4 Rh at 2.76 Å [cuboctahedron]", "Rh": "8 Ga at 2.68 Å and 4 Mn at 2.76 Å [cuboctahedron]", "Ga": "4 Mn at 2.68 Å, 4 Rh at 2.68 Å and 4 Ga at 2.76 Å [cuboctahedron]"}, "shortest_distances_of_other_pairs_Å": {"Mn–Mn": 3.67, "Rh–Rh": 3.67}, "lowest_mixture_of_other_formulas": [{"formula": "MnGa", "space_group": "P4/mmm", "share_of_atoms": 0.429, "formation_energy_eV_per_atom": -0.236, "structure_is_from": "the Materials Project"}, {"formula": "Rh3Ga5", "space_group": "P-1", "share_of_atoms": 0.286, "formation_energy_eV_per_atom": -0.633, "structure_is_from": "the Materials Project"}, {"formula": "MnRh4Ga3", "space_group": "R-3m", "share_of_atoms": 0.286, "formation_energy_eV_per_atom": -0.741, "structure_is_by_analogy": true}], "energy_above_that_mixture_meV_per_atom": 73}, "structure": {"cell": {"a": 3.899, "c": 3.671}, "sites": [["Mn", "1a", 0, 0, 0], ["Rh", "1c", 0.5, 0.5, 0], ["Ga", "2e", 0, 0.5, 0.5]], "relaxed_in": "r²SCAN", "before_relaxation": {"source": "a calculated one from the Alexandria database", "space_group": "P4/mmm", "cell": {"a": 4.299, "c": 2.935}, "sites": [["Mn", "1a", 0, 0, 0], ["Rh", "1c", 0.5, 0.5, 0], ["Ga", "2e", 0, 0.5, 0.5]]}}, "notes_on_the_results": {"notes": ["The crystal's relaxation moved far from the starting structure.", "In its magnetic order, a distortion strains the crystal by up to 0.3%, which is averaged out in the structure that is given."]}, "run_times": {"relaxation_and_ground_state": ["The learned potential PET-OMat, first guess at the structure, which DFT may not use (4 atoms): 8 s on 4 vCPUs (AMD EPYC).", "r²SCAN single point, 14 runs (spin-polarised): from 9 s (4 atoms, 160 k-points) to 35 s (8 atoms, 384 k-points, light settings) on 4 vCPUs (Intel Xeon), summing to 4.2 min.", "r²SCAN single point, 2 runs (8 atoms, 800 k-points, spin-polarised): 20 s each on 16 vCPUs (Intel Xeon).", "r²SCAN relaxation, 2 runs (4 atoms, spin-polarised): 22 s (640 k-points, 6 steps) and 56 s (648 k-points, 12 steps) on 4 vCPUs (Intel Xeon).", "r²SCAN relaxation, 4 runs (spin-polarised): from 19 s (8 atoms, 800 k-points, 5 steps) to 37 s (8 atoms, 800 k-points, 4 steps) on 16 vCPUs (Intel Xeon), summing to 1.7 min.", "r²SCAN single point with band energies (8 atoms, 800 k-points, bands at 304 k-points, spin-polarised): 23 s on 16 vCPUs (Intel Xeon).", "Together these used 67 vCPU-minutes."]}}